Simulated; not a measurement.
{"property": "XPS core-level shifts at a defect", "host": "rutile TiO₂", "formula": "TiO2", "space_group": "P4_2/mnm", "defect": "Au on a site of Ti", "symbol": "Au_Ti(-3)", "charge": -3, "series": ["Core-level shifts of the host's atoms around a guest on a site of Ti in rutile TiO₂"], "method": "Every value is calculated by DFT, and not measured, in the plane-wave PAW program VASP 6.6.1. The cell has 144 sites, on a lattice from r²SCAN in our DFT code, with one mean-value k-point, a cutoff of 410 eV and the PAW files Au, O and Ti_sv. The start is the lowest state of this charge in an earlier search of many sites, shapes and spins, in r²SCAN and HSE06. Its relaxation is in the meta-GGA r²SCAN, as a closed shell. That state's bonds, charges and core levels are used to choose at most three atoms, within 5.5 Å of the defect. On that structure, r²SCAN, the screened hybrid HSE06 and the GGA PBEsol give each one's binding energy as the difference of two total energies (ΔSCF), without and with a whole core hole. Its electron leaves the cell, the valence electrons relax, and the atoms and the other core electrons are held. The hole has no spin, and there is no spin–orbit coupling. Such an energy holds a constant of the PAW file, so only its shift is given, from a reference in the same supercell. Our own code aligns each cell with the perfect one by its far atoms' core levels, and takes out the potential of a charged defect's images, as Kumagai and Oba's point charges (Phys. Rev. B 89, 195205) in the crystal's calculated static permittivity. Bader charges are from critic2, with the smooth valence density summed in the whole density's basins, so they can differ from all-electron ones. The warm-ups start from neutral atoms' density, which in a charged cell draws a harmless warning from VASP's mixer (BRMIX).", "definitions": "A positive shift is to a higher binding energy. It's that between two peaks of one sample, with one Fermi level, in the limit of few defects. A defect that moves the Fermi level also moves all the peaks together, which isn't counted. A charged defect's own potential is counted, with no screening by free carriers or by a nearby defect of the other sign. The initial-state part is from the Kohn–Sham core level in the ground state, and the screening part is the rest, which is negative where the electrons screen the hole better than at the reference. The final state is the one that an SCF with a closed shell reached, and there are no satellites, widths or intensities. Few atoms lie beside a dilute defect, so a shift doesn't show that its peak could be seen. A small v is a vacancy.", "lab_check": "This method missed its lab check, whose mark was a mean miss of 25%. On 36 shifts of a host's atom with one or two known bonds changed, r²SCAN's mean miss was 0.63 eV, or 56% of the measured shifts' mean size (59% in HSE06 and 52% in PBEsol). Of the 34 that were measured at 0.3 eV or more, it gave 33 the right sign and 1 almost no shift, but it gave the smaller shift of Si–H in silicon the wrong sign. All are lines of O, C, Si, Ge or As, so no metal's line was checked, and none was measured at a lone defect in a bulk crystal. They are of the same bond at a surface, at an interface or in a film, where its strain, screening and charge differ. Our shift was too large in 13 of the 14 where our defect was charged (mostly O–H), and too small in 15 of the 22 where it was neutral. On 6 shifts between two forms of a guest, mostly in heavily doped or implanted samples, r²SCAN's mean miss was 2.55 eV (89%), with every sign right. Most of that miss is from two shifts in SiO₂ between forms of opposite charge, which it made about 2.5 times too large.", "known_error": "In our tests in r²SCAN, a cell about twice as large moved 35 shifts at 16 charged defects by a mean 0.02 eV (1.5% of their mean size) and at most 0.08, and 12 shifts at 6 neutral ones by a mean 0.04 eV (6%) and at most 0.15, at a deep defect in silicon. A cutoff of 600 eV with harder PAW files for the light elements moved 20 shifts by a mean 0.01 eV (0.7%). Like atoms' core levels in the perfect cells differ by up to 0.04 eV, and mostly by under 0.01, so a shift of under 0.1 eV means little. Searching 47 defects again, with three times the random moves, found a state that was over 0.1 eV lower at 5 of their 154 stable charges (3%), all in oxides.", "notes": ["Au's own line isn't given, as this defect is the reference for Au's other forms in this crystal."], "lines": [{"line": "O 1s", "atom": "O2", "which": "the O whose bonds the defect changes most, or one of several such, which is on or near a site of its own, 2.1 Å from the nearest part of the defect", "neighbours_in_r²SCAN": "2 Ti at 1.86 Å and 1 Au at 2.09 Å", "Bader_charge_in_r²SCAN_e": -1.06, "against": "the line of O in the perfect crystal", "shift_eV": {"r²SCAN": 0.31, "HSE06": 0.2, "PBEsol": 0.39}, "agreement_between_methods": "The three methods agree on the sign. They span 0.19 eV, or 63% of their mean size.", "parts_in_r²SCAN_eV": {"initial_state": 0.38, "screening": -0.07}, "alignment_and_images_included_in_r²SCAN_eV": 0.08, "reference_sites_in_r²SCAN": [{"neighbours": "3 Ti at 1.95 to 1.98 Å", "Bader_charge_e": -1.17}]}, {"line": "Ti 2p", "atom": "Ti16", "which": "of the Ti at and around the defect, the one with the largest initial-state shift, which is on or near a site of its own, 3.6 Å from the nearest part of the defect", "neighbours_in_r²SCAN": "6 O at 1.82 to 2.01 Å", "Bader_charge_in_r²SCAN_e": 2.29, "against": "the line of Ti in the perfect crystal", "note": "With the hole the lowest empty level lies only 0.07 eV in r²SCAN and 0.07 eV in PBEsol above the highest filled one, at this k-point, and the far atoms feel only part of the charge that they do of a hole in the perfect crystal (52% in r²SCAN and 54% in PBEsol). So some charge may have fallen towards that hole, or another final state may lie close by, and this shift is less sure.", "shift_eV": {"r²SCAN": -0.92, "PBEsol": -0.75}, "no_value": {"HSE06": "A run crashed, or passed its limit of time or memory."}, "agreement_between_methods": "The two methods agree on the sign. They span 0.17 eV, or 20% of their mean size.", "parts_in_r²SCAN_eV": {"initial_state": -0.43, "screening": -0.49}, "alignment_and_images_included_in_r²SCAN_eV": 0.08, "reference_sites_in_r²SCAN": [{"neighbours": "6 O at 1.95 to 1.98 Å", "Bader_charge_e": 2.34}]}], "structure_in_r²SCAN": {"shape": "One Au lies on a 6-fold site of Ti, with 6 O at 2.09 to 2.29 Å.", "largest_force_eV_per_Å": 0.03, "triplet_above_the_closed_shell_at_this_structure_and_k_point_eV": 0.88, "nearest_and_most_shifted_atoms": {"columns": "atom, x, y and z (Å from the defect's middle), Bader charge (e), and initial-state shift (eV; O 1s and Ti 2p) from its own site in the perfect crystal, or for one of the defect's own atoms from its reference", "rows": ["Au1 0.000 0.000 0.000 +0.89 –", "O2 1.475 1.481 0.004 -1.06 +0.38", "O3 -1.481 -1.475 0.004 -1.06 +0.38", "O4 1.018 -1.019 -1.777 -1.06 -0.07", "O5 1.017 -1.018 1.782 -1.06 -0.07", "O6 -1.024 1.023 -1.777 -1.06 -0.07", "O7 -1.024 1.023 1.779 -1.06 -0.07", "Ti8 -0.001 0.002 -2.949 +2.31 -0.36", "Ti9 -0.005 0.003 2.953 +2.31 -0.35", "O10 3.182 -1.386 0.004 -1.19 +0.03", "O11 1.386 -3.183 0.004 -1.19 +0.02", "O12 -1.393 3.189 0.004 -1.19 +0.02", "O13 -3.190 1.393 0.003 -1.19 +0.02", "Ti14 2.289 -2.290 -1.468 +2.30 -0.42", "Ti15 2.288 -2.288 1.477 +2.30 -0.42", "Ti16 -2.294 2.292 -1.469 +2.29 -0.43", "Ti17 -2.295 2.294 1.476 +2.30 -0.42"]}, "primitive_cell_Å": ["0.0000 0.0000 2.9532", "4.5962 0.0000 0.0000", "0.0000 4.5962 0.0000"], "supercell_matrix": [[3, 0, 2], [-3, 2, 0], [-3, 0, 2]], "nearest_image_Å": 12.8}, "run_times": ["r²SCAN relaxation in VASP, with core levels and a triplet's single point (144 atoms): 1,252 s on 16 vCPUs (AMD EPYC).", "r²SCAN relaxation of the perfect cell in VASP, with core levels and Bader charges (144 atoms): 364 s on 16 vCPUs (AMD EPYC).", "r²SCAN single point in VASP, and its Bader charges in critic2, 2 runs (144 atoms): 256 to 397 s each on 16 vCPUs (AMD EPYC).", "r²SCAN single points without a core hole and with each, in VASP, from a semilocal warm-up, 3 runs (144 atoms): 408 to 1,967 s each on 16 vCPUs (AMD EPYC, Intel Xeon).", "HSE06 single point without a core hole, in VASP, from a semilocal warm-up, 2 runs (144 atoms): 1,657 to 2,270 s each on 16 vCPUs (AMD EPYC, Intel Xeon).", "HSE06 single point with a core hole, in VASP, from a semilocal warm-up, 3 runs (144 atoms): 1,920 to 3,038 s each on 16 vCPUs (AMD EPYC, Intel Xeon).", "PBEsol single points without a core hole and with each, in VASP, from a semilocal warm-up, 3 runs (144 atoms): 265 to 795 s each on 16 vCPUs (AMD EPYC).", "PBEsol single point without a core hole, in VASP, from a semilocal warm-up (144 atoms): 177 s on 16 vCPUs (AMD EPYC).", "HSE06 single point in VASP, with no result as it passed its time limit: 25,204 s on 16 vCPUs (Intel Xeon)."]}